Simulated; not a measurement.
{"formula": "Gd2O2Te", "space_group": "I4/mmm", "property": "electric field gradients and quadrupole couplings", "method": {"name": "r²SCAN", "program": "dft", "known_error": "In our tests on 74 crystals, none a known magnet or with a U, 83 quadrupole couplings lay typically 10% from the measured ones, but small ones can be far off, and in four salts with nearly degenerate d orbitals Fe's Mössbauer splittings were mostly 1.6 to 3 times too large."}, "notes": ["The gradients are for atoms at rest. Vzz is the tensor's principal value of largest size. A coupling is the size of eQVzz/h, for the isotope's tabulated quadrupole moment Q (Stone, IAEA, INDC(NDS)-0833, 2021).", "Spin–orbit coupling is left out, which can move the gradients at and beside Gd and Te. In our tests it moved some heavy elements' by next to nothing, and Bi's in Bi₂Se₃ by over half.", "The gradient at Gd is less sure than the known error says: in our tests on three metals, Gd's was 0.4 to 1.6 times the measured one.", "The gradients are those of the magnetic state, whose order, uneven filling of the orbitals or slight distortion can give a site a gradient or an asymmetry that the structure's symmetry forbids. Where it makes a site's atoms differ, the largest is given. An NQR line leaves out the hyperfine field of that order, which would split it.", "The remaining notes are on the crystal's structure and ground state.", "The gap in r²SCAN is typically 20 to 30% too narrow, by our tests.", "r²SCAN can choose the wrong magnetic order, or give one to a crystal that really has none."], "caution": "The crystal's structure or ground state is in some doubt; see the notes after the results.", "structure": {"cell": {"a": 3.963, "c": 12.617}, "sites": [["Gd", "4e", 0, 0, 0.3388], ["O", "4d", 0, 0.5, 0.25], ["Te", "2a", 0, 0, 0]], "relaxed_in": "r²SCAN", "starting_structure": "a measured one from the Crystallography Open Database"}, "values": {"sites": {"Gd": {"Vzz_1e21_V_per_m2": 14.6, "asymmetry": 0.0, "isotope": "155Gd", "quadrupole_coupling_size_MHz": 447, "highest_NQR_line_MHz": 224}, "O": {"Vzz_1e21_V_per_m2": 0.67, "asymmetry": 0.04, "Vzz_axis": "along c", "isotope": "17O", "quadrupole_coupling_size_MHz": 0.414, "highest_NQR_line_MHz": 0.124}, "Te": {"Vzz_1e21_V_per_m2": -1.9, "asymmetry": 0.03}}}, "ground_state": {"method": "r²SCAN", "program": "dft", "energy_above_hull_meV_per_atom": 0, "magnetic_order": "antiferromagnetic"}, "notes_on_the_results": {"notes": ["By Löwdin's projections, O's p orbital along the axis of Vzz holds 1.65 electrons, and the two across it 1.65 each on average. These counts move charge from anions to cations, so they compare only between sites with like neighbours, and to about 0.03 electron. In our tests an imbalance of under 0.2 electron followed the gradient poorly.", "The remaining notes are on the crystal's structure and ground state.", "In rougher runs, whose k-points may differ, another magnetic order has nearly the lowest one's energy, and a gap in r²SCAN that is about 0.3 eV narrower."]}, "run_times": {"this_property": ["r²SCAN single point with electric field gradients (10 atoms, 200 k-points, spin-polarised): 53 s on 4 vCPUs (AMD EPYC).", "r²SCAN single point (10 atoms, 200 k-points, spin-polarised): 66 s on 4 vCPUs (AMD EPYC).", "Together these used 7.9 vCPU-minutes."]}}